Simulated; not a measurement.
{"formula": "Ba3In2Ge3", "space_group": "Cmcm", "property": "relaxed structure and formation energy", "method": {"name": "r²SCAN", "program": "dft", "known_error": "On alloys and other crystals with few anions or none in our tests, it missed measured formation enthalpies by 0.05 eV per atom and volumes by 1.5% on average. Its competing phases and elements may have used any of our builds. Put on one zero, their energies agreed within 0.13 meV per atom in nine of ten, but about one magnetic run in fifty ended in another state."}, "notes": ["A learned potential took the relaxation's first steps, and DFT finished it. No distortion of lower symmetry was looked for, except any that an order of spins or orbitals brings, so the crystal may be unstable against one.", "The hull is built from a list of measured and predicted phases of these elements, in the same method. Most of those were relaxed by a learned potential and then loosely by DFT, which in a few left the potential's cell as it was.", "The states at the Fermi level are averaged over about 0.1 eV.", "A label such as Ba1 counts that element's sites, in the structure's order.", "The formation energy is relative to bcc Ba, tetragonal In and diamond Ge.", "Our list of phases has no other structure of this formula, so none was compared."], "values": {"formation_energy_eV_per_atom": -0.613, "energy_above_hull_meV_per_atom": 52, "cohesive_energy_eV_per_atom": 3.43, "band_gap_eV": 0.0, "states_at_fermi_level_per_eV_per_atom": 0.18, "unenhanced_sommerfeld_coefficient_mJ_per_K2_per_mol_of_atoms": 0.42, "density_g_per_cm3": 5.75, "volume_Å3_per_atom": 31.03, "magnetic_order": "none", "dimensions_of_bonding": 3, "is_polar": false, "nearest_neighbours_Å": {"In–Ge": 2.8, "Ba–Ge": 3.25}, "neighbours": {"Ba1": "5 Ge (2 at 3.25, 2 at 3.47 and 1 at 4.03 Å), 4 In at 3.61 Å and 6 Ba (2 at 4.30 and 4 at 4.41 Å)", "Ba2": "7 Ge at 3.46 to 4.07 Å, 4 In (2 at 3.50, 1 at 3.93 and 1 at 4.01 Å) and 4 Ba (1 at 3.82, 1 at 4.30 and 2 at 4.41 Å)", "In": "4 Ge (1 at 2.80, 2 at 2.83 and 1 at 2.93 Å), 6 Ba at 3.50 to 4.01 Å and 2 In at 3.79 Å", "Ge1": "2 In at 2.93 Å (119° apart) and 7 Ba (4 at 3.46, 2 at 3.47 and 1 at 4.03 Å)", "Ge2": "3 In (1 at 2.80 and 2 at 2.83 Å) and 5 Ba (1 at 3.25, 2 at 3.54 and 2 at 3.64 Å) [1 more Ba at 4.07 Å]"}, "shortest_distances_of_other_pairs_Å": {"Ge–Ge": 3.85}, "lowest_mixture_of_other_formulas": [{"formula": "Ba3Ge4", "space_group": "P4_2/mnm", "share_of_atoms": 0.438, "formation_energy_eV_per_atom": -0.687, "structure_is_from": "the Materials Project"}, {"formula": "BaIn2", "space_group": "Imma", "share_of_atoms": 0.375, "formation_energy_eV_per_atom": -0.655, "structure_is_from": "the Materials Project"}, {"formula": "BaGe2", "space_group": "Pnma", "share_of_atoms": 0.188, "formation_energy_eV_per_atom": -0.631, "structure_is_from": "the Materials Project"}], "energy_above_that_mixture_meV_per_atom": 52}, "structure": {"cell": {"a": 4.713, "b": 13.156, "c": 16.016}, "sites": [["Ba", "4c", 0, 0.1587, 0.25], ["Ba", "8f", 0, 0.4351, 0.1067], ["In", "8f", 0, 0.2604, 0.5923], ["Ge", "4c", 0, 0.8524, 0.25], ["Ge", "8f", 0, 0.1339, 0.0481]], "relaxed_in": "r²SCAN", "before_relaxation": {"source": "a calculated one from the Alexandria database", "space_group": "Cmcm", "cell": {"a": 4.783, "b": 13.051, "c": 16.162}, "sites": [["Ba", "4c", 0, 0.156, 0.25], ["Ba", "8f", 0, 0.4339, 0.1084], ["In", "8f", 0, 0.2632, 0.5921], ["Ge", "4c", 0, 0.8532, 0.25], ["Ge", "8f", 0, 0.129, 0.0466]]}}, "notes_on_the_results": {"notes": ["The Ba₃Ge₄ in the mixture lies 2 meV per atom below a measured form, which is in space group Cmmm (COD 1537183).", "No moments survive from a start with parallel spins.", "It has no gap, as the valence and conduction bands overlap, by at least 0.31 eV."]}, "run_times": {"relaxation_and_ground_state": ["The learned potential PET-MAD, first guess at the structure, which DFT may not use (16 atoms): 20 s on 4 vCPUs (AMD EPYC).", "r²SCAN single point, 2 runs (16 atoms): 49 s (80 k-points, light settings) and 69 s (24 k-points, spin-polarised) on 4 vCPUs (Intel Xeon).", "r²SCAN single point, 2 runs (16 atoms): 9 s (225 k-points) and 9 s (80 k-points, spin-polarised, light settings) on 16 vCPUs (AMD EPYC).", "r²SCAN relaxation (16 atoms, 96 k-points, 6 steps): 16 s on 16 vCPUs (AMD EPYC).", "r²SCAN single point with band energies, 3 runs (16 atoms, 96 k-points): from 11 s (bands at 34 k-points) to 16 s (bands at 118 k-points) on 16 vCPUs (AMD EPYC), summing to 41 s.", "Together these used 29 vCPU-minutes."]}}